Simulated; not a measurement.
{"formula": "BaH2Cl4", "space_group": "Fddd", "property": "relaxed structure and formation energy", "method": {"name": "r²SCAN+rVV10", "program": "dft"}, "notes": ["A learned potential took the relaxation's first steps, and DFT finished it. No distortion of lower symmetry was looked for, except any that an order of spins or orbitals brings, so the crystal may be unstable against one.", "The hull is built from a list of measured and predicted phases of these elements, in the same method. Most of those were relaxed by a learned potential and then loosely by DFT, which in a few left the potential's cell as it was.", "The formation energy leaves out zero-point energy, which matters with so much hydrogen.", "The formation energy is relative to bcc Ba, H₂ molecules and Cl₂ molecules.", "Our list of phases has no other structure of this formula, so none was compared.", "The gap of a halide in r²SCAN+rVV10 is typically 25 to 35% too narrow, by our tests."], "structure": {"origin_choice": 2, "cell": {"a": 7.206, "b": 13.826, "c": 13.914}, "sites": [["Ba", "8a", 0.125, 0.125, 0.125], ["H", "16g", 0.125, 0.125, 0.5109], ["Cl", "32h", 0.0251, 0.2949, 0.9851]], "relaxed_in": "r²SCAN+rVV10", "before_relaxation": {"source": "a calculated one from the Open Quantum Materials Database", "space_group": "Fddd", "origin_choice": 2, "cell": {"a": 7.258, "b": 13.865, "c": 14.068}, "sites": [["Ba", "8a", 0.125, 0.125, 0.125], ["H", "16g", 0.125, 0.125, 0.5107], ["Cl", "32h", 0.0261, 0.2955, 0.9853]]}}, "values": {"formation_energy_eV_per_atom": -1.604, "energy_above_hull_meV_per_atom": 56, "cohesive_energy_eV_per_atom": 3.34, "band_gap_eV": 6.06, "gap_is_direct": false, "least_direct_gap_eV": 6.14, "density_g_per_cm3": 2.69, "volume_Å3_per_atom": 24.75, "magnetic_order": "none", "dimensions_of_bonding": 3, "is_polar": false, "nearest_neighbours_Å": {"H–Cl": 1.55, "Ba–Cl": 3.13}, "neighbours": {"Ba": "8 Cl (4 at 3.13 and 4 at 3.15 Å)", "H": "2 Cl at 1.55 Å (176° apart)", "Cl": "1 H at 1.55 Å and 2 Ba at 3.13 and 3.15 Å (Ba–Cl–Ba 112°)"}, "lowest_mixture_of_other_formulas": [{"formula": "HCl", "space_group": "Cmc2_1", "share_of_atoms": 0.571, "formation_energy_eV_per_atom": -0.632, "structure_is_from": "the Materials Project"}, {"formula": "BaCl2", "space_group": "Pnma", "share_of_atoms": 0.429, "formation_energy_eV_per_atom": -3.03, "structure_is_from": "the Materials Project"}], "energy_above_that_mixture_meV_per_atom": 56}, "notes_on_the_results": {"notes": ["Through its 8 Cl, Ba shares edges with 4 Ba.", "The relaxed crystal is itself among the listed phases, one from OQMD.", "No moments survive from a start with parallel spins.", "The band gap is indirect, from a point near k = (0, 0.17, 0) to a point near k = (0, 0, 0.7). The least direct gap lies at a point near k = (0, 0, 0.5). Here k is in the reciprocal axes of the conventional cell."], "on_the_method": {"known_error": "On compounds with a large volume per atom in our tests, it missed measured formation enthalpies by 0.06 eV per atom and volumes by 1.7% on average. Its competing phases and elements may have used any of our builds. Put on one zero, their energies agreed within 0.13 meV per atom in nine of ten, but about one magnetic run in fifty ended in another state."}}, "run_times": {"relaxation_and_ground_state": ["The learned potential PET-MAD, first guess at the structure, which DFT may not use (14 atoms): 16 s on 4 vCPUs (AMD EPYC).", "r²SCAN+rVV10 single point, 2 runs (14 atoms): 10 s (5×5×5 k-mesh) and 18 s (32 k-points, spin-polarised) on 4 vCPUs (Intel Xeon 6975P-C).", "r²SCAN+rVV10 relaxation (14 atoms, 32 k-points, 6 steps): 21 s on 4 vCPUs (AMD EPYC).", "r²SCAN+rVV10 single point with band energies, 3 runs (14 atoms, 32 k-points): from 13 s (bands at 15 k-points) to 22 s (bands at 53 k-points) on 4 vCPUs (Intel Xeon), summing to 51 s.", "Together these used 7.7 vCPU-minutes."]}}